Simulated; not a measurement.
{"formula": "C8H12O2S", "space_group": "P2_1", "property": "refractive index and optical absorption", "method": {"name": "r²SCAN+rVV10 by independent particles, moved to HSE06's gap, without excitons, local fields, phonons or spin–orbit coupling", "program": "dft", "known_error": "In our tests on three crystals of molecules or rare-gas atoms the refractive index was 6 to 9% too high, partly because their relaxed cells are denser than the measured ones."}, "notes": ["The onsets rest on HSE06's gap, which is too narrow in such crystals, and leave out excitons, which lower a real edge and so take back much of that error, or reverse it. In our two tests, that gap lay 0.3 and 0.4 eV above the measured edge of absorption.", "Coordinates of k are in the reciprocal axes of the conventional cell.", "The remaining notes are on the crystal's structure and ground state.", "In a crystal of molecules, the gap in r²SCAN+rVV10 was typically 35 to 45% narrower than by G₀W₀ in our tests."], "structure": {"cell": {"a": 5.954, "b": 8.765, "c": 7.728, "beta": 98.34}, "sites": [["C", "2a", 0.0356, 0, 0.4214], ["C", "2a", 0.1552, 0.1277, 0.3302], ["C", "2a", 0.2194, 0.8713, 0.4494], ["C", "2a", 0.2388, 0.8151, 0.2679], ["C", "2a", 0.3442, 0.9254, 0.1901], ["C", "2a", 0.3358, 0.4357, 0.0347], ["C", "2a", 0.3924, 0.0578, 0.3164], ["C", "2a", 0.4355, 0.9691, 0.4895], ["H", "2a", -0.0033, 0.0366, 0.549], ["H", "2a", 0.0647, 0.1604, 0.2032], ["H", "2a", 0.1212, 0.4604, 0.6564], ["H", "2a", 0.1578, 0.7145, 0.2058], ["H", "2a", 0.1759, 0.23, 0.4116], ["H", "2a", 0.19, 0.7859, 0.5455], ["H", "2a", 0.2644, 0.3312, 0.9733], ["H", "2a", 0.2663, 0.5384, 0.9676], ["H", "2a", 0.3114, 0.4387, 0.1719], ["H", "2a", 0.4095, 0.4011, 0.497], ["H", "2a", 0.4331, 0.043, 0.6031], ["H", "2a", 0.4803, 0.6393, 0.7126], ["O", "2a", 0.2712, 0.0757, 0.8983], ["O", "2a", 0.2772, 0.7928, 0.8864], ["S", "2a", 0.3679, 0.9326, 0.9689]], "relaxed_in": "r²SCAN+rVV10", "starting_structure": "a measured one from the Crystallography Open Database"}, "values": {"refractive_index_at_long_wavelengths": 1.66, "electronic_permittivity": 2.75, "refractive_index_at_589_nm": 1.68, "refractive_index_at_589_nm_by_polarisation": {"at 34° from a": 1.62, "along b": 1.7, "at 26° from c": 1.71}, "birefringence_at_long_wavelengths": 0.08, "birefringence_at_589_nm": 0.091, "abbe_number": 47, "onset_of_direct_absorption_at_1_per_μm_eV": 5.65, "onset_above_band_gap_eV": 0.01, "onset_of_direct_absorption_at_10_per_μm_eV": 5.67, "direct_absorption_at_589_nm_per_μm": 0, "efficiency_of_an_ideal_solar_cell_0.5_μm_thick_by_direct_absorption_percent": 0.0}, "ground_state": {"method": "r²SCAN+rVV10", "program": "dft", "energy_above_hull_meV_per_atom": 187, "magnetic_order": "none"}, "notes_on_the_results": {"notes": ["Every transition is moved up by 0.98 eV, which makes the least direct gap 5.65 eV, as in HSE06. That is also its band gap.", "The transition across r²SCAN+rVV10's least direct gap, at a point near k = (0.4, 0, 0.26), is weak: its Kane energy 2|p|²/m is 0.83 eV, as a mean over polarisations. No transition at that point up to 3.0 eV higher has a mean Kane energy of 1 eV. But absorption is strong just above that gap, so the transition across the least direct gap doesn't describe the edge.", "Some polarisation reaches 1 per μm at 5.65 eV, and at 6.44 eV all of them do, a spread of 0.78 eV. The first polarisation lies at 23° from c and the last at 42° from c, 65° apart. In between, the strongest absorption falls back to 0.00 per μm, at 6.17 eV.", "Up to 13 eV, the mean ε₂, smoothed by 0.1 eV, has peaks of 3.4 at 5.9 eV, 0.96 at 8.1 eV and 3.0 at 10.8 eV.", "The remaining notes are on the crystal's structure and ground state.", "Its volume ends 5% smaller than in the measured structure from which it began. The calculation leaves out thermal and zero-point expansion."]}, "run_times": {"this_property": ["HSE06 single point with band energies (46 atoms, 16 k-points, bands at 6 k-points): 27 s on 16 vCPUs (AMD EPYC).", "r²SCAN+rVV10 single point with independent-particle optics (46 atoms, 40 k-points, 165 bands, k·p interpolation between the k-points): 41 s on 16 vCPUs (AMD EPYC).", "r²SCAN+rVV10 single point with independent-particle optics (46 atoms, 40 k-points, 1 k-point for the optics, 72 empty bands): 21 s on 16 vCPUs (AMD EPYC).", "Together these used 24 vCPU-minutes."]}}